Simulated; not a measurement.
{"formula": "BaLu2O4", "space_group": "Fd-3m", "property": "dielectric response", "method": {"name": "r²SCAN perturbation theory, at 0 K", "program": "dft", "known_error": "In our tests against measurements, in r²SCAN, electronic permittivities of main-group and closed-shell compounds were typically 4% too high (65 crystals), and static ones under 20 were 4% off (85, mostly measured at room temperature)."}, "notes": ["The indices and the reflectance, at normal incidence, hold well below the gap and above the vibrations, and the polarisability is by Clausius and Mossotti's relation.", "Tensors have x along a and y in the plane of a and b, and a Born tensor is that of the atom at its site's listed position, with a row for each direction of the field.", "The listed frequencies are harmonic, at Γ and transverse, with each degenerate set given once. Stability away from Γ wasn't calculated.", "The remaining notes are on the crystal's structure and ground state.", "The gap in r²SCAN is typically 20 to 30% too narrow, by our tests."], "caution": "The crystal's structure or ground state is in some doubt; see the notes after the results.", "structure": {"origin_choice": 2, "cell": {"a": 9.787}, "sites": [["Ba", "8a", 0.125, 0.125, 0.125], ["Lu", "16d", 0.5, 0.5, 0.5], ["O", "32e", 0.2714, 0.2714, 0.2714]], "relaxed_in": "r²SCAN", "starting_structure": "a calculated one from the Open Quantum Materials Database"}, "values": {"static_permittivity": 15.7, "electronic_permittivity": 3.78, "ionic_permittivity": 12.0, "refractive_index": 1.94, "principal_refractive_indices": [1.944, 1.944, 1.944], "birefringence": 0.0, "reflectance_below_the_gap": 0.103, "electronic_polarisability_Å3_per_formula_unit": 13.5, "static_permittivity_tensor": [[15.7, 0, 0], [0, 15.7, 0], [0, 0, 15.7]], "electronic_permittivity_tensor": [[3.78, 0, 0], [0, 3.78, 0], [0, 0, 3.78]], "born_charges_e": [{"site": "Ba", "mean": 2.75}, {"site": "Lu", "mean": 3.62, "tensor": [[3.62, 0.64, 0.64], [0.64, 3.62, 0.64], [0.64, 0.64, 3.62]]}, {"site": "O", "mean": -2.5, "tensor": [[-2.5, -0.06, -0.06], [-0.06, -2.5, -0.06], [-0.06, -0.06, -2.5]]}], "infrared_active_frequencies_cm-1": [99, 175, 259, 413], "permittivity_that_each_adds": [0.01, 4.01, 7.09, 0.86], "other_optical_frequencies_cm-1": [85, 114, 129, 223, 247, 312, 363, 387, 406, 511, 540, 593], "highest_polar_longitudinal_frequency_cm-1": 541}, "ground_state": {"method": "r²SCAN", "program": "dft", "energy_above_hull_meV_per_atom": 45, "magnetic_order": "none"}, "notes_on_the_results": {"notes": ["Of the 12.0 that the ions add to the mean permittivity, 7.09 comes from the vibration at 259 cm⁻¹ (kinetic energy 76% O and 23% Lu) and 4.01 from that at 175 cm⁻¹ (67% Lu, 21% Ba and 13% O). The polar vibrations' mean frequency, weighted by what each adds and taken over inverse squares, is 222 cm⁻¹.", "The lowest optical vibration's kinetic energy is 96% Lu, and the highest one's 100% O.", "The structure's symmetry forbids piezoelectricity.", "The remaining notes are on the crystal's structure and ground state.", "Another structure of this formula, one from the Materials Project in space group Pnma, lies 45 meV per atom below the crystal."]}, "run_times": {"this_property": ["r²SCAN DFPT Γ-point phonons, permittivity and Born charges with their ground state (14 atoms, 4×4×4 k-mesh, further k-points of its own for the field's response): 52 s on 16 vCPUs (Intel Xeon)."]}}